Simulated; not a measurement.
{"formula": "K3Pd2O4", "space_group": "Cmcm", "property": "magnetic ground state among collinear orders", "method": {"name": "r²SCAN", "program": "dft", "known_error": "On oxides and halides that come out as metals without a U in our tests, it told rightly whether a magnet has a net moment or is an antiferromagnet in 25 of 44, and gave moments to 32 of 38 that have no magnetic order. Its competing phases and elements may have used one too. Put on one zero, their energies agreed within 0.13 meV per atom in nine of ten, but about one magnetic run in fifty ended in another state."}, "notes": ["The moments are spins alone, and a site's is that within a sphere whose radius is about 0.4 of its atom's shortest bond.", "A label such as Pd1 counts that element's sites, in the structure's order.", "Without a U, r²SCAN can turn an insulating oxide or halide with moments into a metal.", "r²SCAN can give a metal moments that are too large, or that the real one lacks, and can choose the wrong order."], "caution": "Some of these results are doubtful; see the notes after them.", "structure": {"cell": {"a": 6.128, "b": 9.184, "c": 11.292}, "sites": [["K", "4c", 0, 0.2856, 0.25], ["K", "8f", 0, 0.3533, 0.5675], ["Pd", "4a", 0, 0, 0], ["Pd", "4c", 0, 0.9211, 0.25], ["O", "16h", 0.2121, 0.0848, 0.6145]], "relaxed_in": "r²SCAN", "starting_structure": "a calculated one from the Materials Project"}, "values": {"magnetic_order": "ferromagnetic", "kind_of_order_is_decided_in_this_method": false, "net_moment_μB_per_formula_unit": 1.0, "magnetisation_T": 0.073, "site_moments_μB": {"Pd1": 0.24, "Pd2": 0.2, "O": 0.12}, "spin_polarisation_at_fermi_level_percent": -100, "whole_band_gap_of_the_insulating_spin_eV": 2.4, "list_of_orders": [{"order": "parallel spins", "energy_meV_per_magnetic_atom": 0}, {"order": "spins opposed in half of the Pd1–Pd1 pairs at 5.52 Å and none at 5.65 Å", "energy_meV_per_magnetic_atom": 1.1}, {"order": "spins opposed in all of the Pd1–Pd1 pairs at 5.52 Å and none at 5.65 Å", "energy_meV_per_magnetic_atom": 1.6}, {"order": "spins opposed in none of the Pd1–Pd1 pairs at 5.52 Å and all at 5.65 Å (0.2 μB on only half of the Pd)", "energy_meV_per_magnetic_atom": 4.5}]}, "ground_state": {"method": "r²SCAN", "program": "dft", "energy_above_hull_meV_per_atom": 0}, "notes_on_the_results": {"notes": ["By their coarse meshes of k-points, the list's energies can be several meV off.", "The polarisation is averaged over about 0.1 eV, and is negative since it favours the minority spin.", "The magnetic order is undecided, since the lowest states are too close to rank with confidence. One of them has opposed spins and no net moment, and the values are for another.", "This is the lowest state found from 12 collinear starts. The list's distances and energies, per Pd, are from rougher runs with fewer k-points, on the structure relaxed from parallel spins. With the full k-points, and relaxed only where that promised a gain, the best other state lies 1.1 meV per Pd higher. The list leaves out further states, from +4.7 up.", "It is a half-metal, with its gap in the majority spin."]}}